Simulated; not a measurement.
{"formula": "Rb4RhO4", "space_group": "I4/m", "property": "orbital make-up of the electronic states", "method": {"name": "r²SCAN, with Löwdin's projections of the states", "program": "our DFT code", "known_error": "In our tests on 61 crystals, our DFT code and VASP agreed within 0.05 eV on a centre and 1 point on a share nine times in ten, but another choice of orbitals often changes a share by 10 to 60% of itself, and typically moves a centre by 0.1 eV, or by 0.3 for an early metal's d and 0.7 for a metal's p."}, "notes": ["Our DFT code projects the states on free atoms' orbitals, made orthogonal by Löwdin's method, and our own script averages over energy, so counts and shares are approximate.", "A shell's centre is the mean energy of the middle 80% of its filled states, over all its element's atoms, and its marks are the means around their 10% and 90% points. Its count includes its share of the bonds, so a formally empty shell has one too.", "What a shell has below the lowest energy that is counted, as in the 2s bands of N, O and F, is left out, so its count can be short.", "Energies are from the valence-band top, and states are counted down to −12 eV, or −17 for Rb 4p. A shell may have gaps between its marks, so its centre is a mean and needn't be a level. Weight in a distant band can pull a mark far out, and the centre too.", "The shares of the highest filled and the lowest empty state are means over any states that are degenerate with them. Those within 0.3 eV can differ, since a flatter band nearby can outweigh that state.", "The rest of the states lies in shells that aren't named, such as most elements' outer s, or in no orbital, as between the atoms. Most metals' empty p shells aren't projected on, so their neighbours' counts and shares take in part of that weight.", "These states are calculated without spin–orbit coupling, which would split Rb 4p.", "The remaining notes are on the crystal's structure and ground state.", "r²SCAN can choose the wrong magnetic order, or give one to a crystal that really has none."], "caution": "The crystal's structure or ground state is in some doubt; see the notes after the results.", "values": {"filled_shells": {"Rb 4p": {"electrons_per_atom": 5.9, "centre_eV": -10.75, "lower_mark_eV": -11.2, "upper_mark_eV": -10.4}, "Rh 4d": {"electrons_per_atom": 7.0, "centre_eV": -3.29, "lower_mark_eV": -5.1, "upper_mark_eV": -0.5}, "O 2p": {"electrons_per_atom": 5.1, "centre_eV": -2.0, "lower_mark_eV": -4.6, "upper_mark_eV": -0.5}}, "shares_within_0.3_eV_of_the_valence_band_top_percent": {"O 2p": 65, "Rh 4d": 30, "the rest": 6}, "shares_within_0.3_eV_of_the_conduction_band_bottom_percent": {"Rh 4d": 48, "O 2p": 47, "the rest": 5}, "shares_of_the_highest_filled_state_percent": {"O 2p": 60, "Rh 4d": 34, "the rest": 5}, "shares_of_the_lowest_empty_state_percent": {"Rh 4d": 49, "O 2p": 46, "the rest": 5}}, "structure": {"cell": {"a": 8.199, "c": 5.6}, "sites": [["Rb", "8h", 0.2061, 0.4039, 0], ["Rh", "2a", 0, 0, 0], ["O", "8h", 0.0705, 0.777, 0]], "relaxed_in": "r²SCAN", "starting_structure": "a calculated one from the Alexandria database"}, "ground_state": {"method": "r²SCAN", "program": "our DFT code", "energy_above_hull_meV_per_atom": 0, "magnetic_order": "antiferromagnetic"}, "notes_on_the_results": {"notes": ["The highest energy at which Rb 4p holds most of the states is −10.29 eV, and the next band begins 4.95 eV above that.", "The remaining notes are on the crystal's structure and ground state.", "Without a U, the gap in r²SCAN of a compound with moments on an open d shell can be several times too narrow.", "The ground state leaves out spin–orbit coupling, which is strong on Rh, and can change or remove the moments, and with them the order and any gap."]}, "run_times": {"this_property": ["Our DFT code, r²SCAN single point with density of states (18 atoms, 48 k-points, 486-point k-mesh for the density of states, spin-polarised): 74 s on 16 vCPUs (AMD EPYC)."]}}